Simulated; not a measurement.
{"formula": "Mg2NbN3", "space_group": "C2/c", "property": "point defect", "of": {"defect": "S on N's site", "site": ["N", "4e", 0, 0.0995, 0.25]}, "method": {"name": "HSE06 supercell at one k-point, with the atoms held where r²SCAN left them after a search in PBEsol, and corrected for its size", "program": "VASP 6.6.1, with our DFT code for the band gap and the permittivities, and pydefect 0.10.1 for the correction"}, "notes": ["Charges from +1 to −1 were calculated, in a supercell of 72 atoms whose images lie 9.5 Å apart. There, at one mean-value k-point, away from Γ, VASP relaxed eleven defect structures with PBEsol, and then, with r²SCAN, the best at each charge that the defect held. A relaxation stops, often at its first step in the second functional, once it is predicted to gain under 4 meV more in the first or 8 meV in the second, and that gain is counted. One that runs out of steps may have up to 50 meV left. The size correction (after Kumagai and Oba) uses a static permittivity of 11 to 76 by axis. Of two sites it is on the one that is lowest at a charge of +1, by 0.18 eV in PBEsol. Its other charges were started only there, and on another site its levels may differ.", "Only the nearest neighbours are listed, so longer bonds may be left out.", "The remaining notes are on the crystal's structure and ground state.", "The gap in r²SCAN is typically 20 to 30% too narrow, by our tests."], "caution": "Some of these results are doubtful; see the notes after them.", "structure": {"cell": {"a": 9.485, "b": 6.153, "c": 5.7, "beta": 117.83}, "sites": [["Mg", "8f", 0.1649, 0.0806, 0.0772], ["Nb", "4e", 0, 0.4106, 0.25], ["N", "4e", 0, 0.0995, 0.25], ["N", "8f", 0.1563, 0.4303, 0.0736]], "relaxed_in": "r²SCAN", "starting_structure": "a calculated one from the Materials Project"}, "values": {"host_band_gap_eV": 2.31, "stable_charges": [1, 0], "further_charges_may_be_stable": true, "transition_levels": [{"charges": "+1/0", "above_valence_band_eV": null, "below_conduction_band_eV": null}]}, "ground_state": {"method": "r²SCAN", "program": "our DFT code", "energy_above_hull_meV_per_atom": 0, "magnetic_order": "none"}, "notes_on_the_results": {"notes": ["VASP then ran HSE06 on two of the defect's structures and on the perfect cell, with the atoms held. Those are the states that were stable in r²SCAN or might become so, and the hybrid hasn't tested any other charge. The valence-band top is the perfect cell's highest level, moved by r²SCAN's step from its k-point to the true top, and the gap of 2.3 eV is HSE06's by our DFT code.", "A carrier is widely spread in the hybrid. In so small a cell its exchange with itself and the size correction then make its level too deep, so that isn't settled.", "As the Fermi level rises through the gap, the defect's charge goes from +1 to 0. (+1/0) isn't settled, and came out 1.95 eV above the valence-band top and 0.35 eV below the conduction-band bottom. No negative state was found to be stable in the gap.", "Counting from the valence-band top, the study from r²SCAN's energies, in the same gap, has (+1/0) at 2.12 eV.", "At a charge of +1, it has 4 Mg at 2.33 to 2.36 Å and 1 Nb at 2.35 Å, where N had 1 Nb at 1.91 Å and 4 Mg at 2.10 to 2.21 Å. At a charge of 0, with one unpaired electron and 38% of the atoms' spin on one Nb, it has 4 Mg at 2.31 to 2.36 Å and 1 Nb at 2.37 Å, where N had 1 Nb at 1.91 Å and 4 Mg at 2.10 to 2.21 Å.", "At a charge of 0 a carrier has a wide orbital, which in so small a cell gains up to 0.15 eV too much by exchange with itself, so it may be bound that much less.", "At a charge of −1 the extra electrons spread widely from each of the search's usual starting structures that settled in PBEsol, whose conduction band lies too low. So four distorted starting structures were relaxed again at a k-point where that band lies 0.45 eV higher. None gave a settled structure with those electrons localised in the gap. A DX centre isn't ruled out."], "on_the_method": {"known_error": "Twenty donors' levels were 0.13 eV from measured ones on average, but the eight deeper than 0.1 eV were 0.3 off and the worst 1.2."}}, "run_times": {"this_property": ["Our DFT code, r²SCAN single point (12 atoms, 60 k-points): 6 s on 4 vCPUs (Intel Xeon 6975P-C).", "Our DFT code, HSE06 single point with band energies (12 atoms, 60 k-points, bands at 5 k-points): 46 s on 16 vCPUs (AMD EPYC).", "Our DFT code, r²SCAN single point with band energies (12 atoms, 5×5×5 k-mesh, bands at 4 k-points): 9 s on 4 vCPUs (AMD EPYC).", "Our DFT code, r²SCAN DFPT Γ-point phonons, permittivity and Born charges with their ground state (12 atoms, 105 k-points, further k-points of its own for the field's response): 44 s on 16 vCPUs (Intel Xeon).", "pydefect, finite-size charge corrections, 13 runs: 2 to 4 s each on 4 vCPUs (AMD EPYC), summing to 37 s.", "Its runs, timed or not, include those on the perfect crystal, and the semilocal search for the defect's structures."]}}